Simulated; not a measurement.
{"formula": "InGa3N4", "space_group": "P3m1", "property": "point defect", "of": {"defect": "Mg on In's site"}, "method": {"name": "HSE06 supercell at one k-point, with the atoms held where r²SCAN left them after a search in PBEsol, and corrected for its size", "program": "VASP 6.6.1, with our DFT code for the band gap and the permittivities, and pydefect 0.10.1 for the correction", "known_error": "Only two deep acceptors' levels were checked, which were 0.06 and 0.13 eV deeper than measured; it binds localised holes less deeply than our study in r²SCAN, by up to 2 eV in the widest gaps."}, "notes": ["Charges from +1 to −1 were calculated, in a supercell of 72 atoms whose images lie 9.8 Å apart. There, at one mean-value k-point, away from Γ, VASP relaxed eight defect structures with PBEsol, and then, with r²SCAN, the best at each charge that the defect held. A relaxation stops, often at its first step in the second functional, once it is predicted to gain under 4 meV more in the first or 8 meV in the second, and that gain is counted. One that runs out of steps may have up to 50 meV left. The size correction (after Kumagai and Oba) uses a static permittivity of 10.8 to 11.2 by axis.", "Only the nearest neighbours are listed, so longer bonds may be left out."], "caution": "Some of these results are doubtful; see the notes after them.", "structure": {"cell": {"a": 3.267, "c": 10.718}, "sites": [["In", "1a", 0, 0, 0], ["Ga", "1a", 0, 0, 0.4997], ["Ga", "1b", "1/3", "2/3", 0.2605], ["Ga", "1b", "1/3", "2/3", 0.7387], ["N", "1a", 0, 0, 0.2031], ["N", "1a", 0, 0, 0.6814], ["N", "1b", "1/3", "2/3", 0.4422], ["N", "1b", "1/3", "2/3", 0.9181]], "relaxed_in": "r²SCAN", "starting_structure": "a calculated one from the Alexandria database"}, "values": {"host_band_gap_eV": 1.86, "stable_charges": [0, -1], "further_charges_may_be_stable": true, "transition_levels": [{"charges": "0/-1", "above_valence_band_eV": null, "below_conduction_band_eV": null}]}, "ground_state": {"method": "r²SCAN", "program": "our DFT code", "energy_above_hull_meV_per_atom": 64, "magnetic_order": "none"}, "notes_on_the_results": {"notes": ["VASP then ran HSE06 on three of the defect's structures and on the perfect cell, with the atoms held. Those are the states that were stable in r²SCAN or might become so, and the hybrid hasn't tested any other charge. The valence-band top is the perfect cell's highest level, moved by r²SCAN's step from its k-point to the true top, and the gap of 1.9 eV is HSE06's by our DFT code.", "As the Fermi level rises through the gap, the defect's charge goes from 0 to −1. (0/−1) isn't settled: at a charge of 0, the study in r²SCAN, with self-interaction taken out, traps its hole, and the hybrid binds it less than that study does, and by under 0.6 eV if at all, on a structure from that study. It isn't known whether the defect can turn positive.", "Counting from the valence-band top, the study from r²SCAN's energies, in the same gap, has (0/−1) at 0.37 eV. That study's energy at a charge of 0 isn't plain r²SCAN's, whose self-interaction tends to spread a carrier. The trapped hole's energy is taken from its orbital, as calculated in the same structure without that carrier.", "At a charge of −1, it has 4 N at 1.98 to 2.12 Å, where In had 4 N at 2.08 to 2.18 Å.", "With self-interaction taken out, the study in r²SCAN traps a hole 0.37 eV from the valence-band top, at a charge of 0. Methods can differ by half an eV or more on such a carrier, even on one structure.", "These further numbers aren't settled. A state at a charge of 0 isn't counted, since a carrier is bound less than in r²SCAN with its self-interaction taken out. If it is counted, then by HSE06's own states, at 0 and −1, (0/−1) lies 0.27 eV above the valence-band top. At a charge of 0 another structure lies 0.13 eV lower, but there a carrier has a wide orbital, which in so small a cell gains too much by exchange with itself.", "No starting structure put a second hole into the first one's distortion, so a state with two may lie lower than any here, which would deepen its level or add one.", "The remaining notes are on the crystal's structure and ground state.", "At its size, the gap in r²SCAN is typically 20 to 40% too narrow, by our tests, and can be under half the real one."]}, "run_times": {"this_property": ["Our DFT code, r²SCAN single point (8 atoms, 144 k-points): 4 s on 4 vCPUs (AMD EPYC).", "Our DFT code, HSE06 single point (8 atoms, 192 k-points): 21 s on 16 vCPUs (AMD EPYC).", "Our DFT code, r²SCAN single point with band energies (8 atoms, 225 k-points, bands at 4 k-points): 5 s on 4 vCPUs (AMD EPYC).", "Our DFT code, r²SCAN DFPT Γ-point phonons, permittivity and Born charges with their ground state (8 atoms, 225 k-points, 972-point k-mesh for the density and further k-points of its own for the field's response): 68 s on 16 vCPUs (AMD EPYC).", "pydefect, finite-size charge corrections, 12 runs: 2 to 3 s each on 4 vCPUs (AMD EPYC), summing to 28 s.", "Its runs, timed or not, include those on the perfect crystal, and the semilocal search for the defect's structures."]}}